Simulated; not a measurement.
{"guest": "N", "face": "Cu(111)", "about": "N on the face and between the atoms under it. That bears on whether it gathers at the face of a growing film of Cu, or is buried in it.", "coverage": "5 N atoms in the cell, or 9.9 on each nm². One goes under the face while the others stay on their sites.", "method": "Plane-wave PAW DFT in VASP 6.6.1, with its usual datasets at 450 eV. rev-vdW-DF2 made the structures, from the proposals of the learned potential PET-MAD. RPBE, BEEF-vdW and r²SCAN+rVV10 are single points on those, with all lengths scaled to each one's own lattice. The face is an ideal one, in a small cell with no other defect, and energies are electronic unless they say otherwise. The slab is Cu54, 10.4 Å thick with its lowest 18 atoms held, in a cell of 0.51 nm² by 23.9 Å. Its k-mesh is 3×3 for structures and 7×7 for energies, which are extrapolated from a Gaussian smearing of 0.2 eV, and have a dipole correction. The slab's runs have no spin, and each state was tested for a magnet from one start in rev-vdW-DF2. Against rev-vdW-DF2's, lengths are +2.0% in RPBE, +1.6% in BEEF-vdW, -1.0% in r²SCAN+rVV10. A depth is measured from the surface that a ball of radius 4 Å traces as it rolls over the film's nuclei. An atom is on the face where that is negative, shallow down to 2.15 Å, and deep from there to 4.3 Å.", "search": "PET-MAD relaxed 64 layers on the lone atom's sites, and DFT 4 of them. The layer is the lowest whose atoms all stay apart and on the face. It was then lowered by 1 move of a single atom to a better site on the face. The atom that goes under is PET-MAD's most weakly bound, among those whose removal moves no other by over 0.9 Å, if there are any. PET-MAD relaxed 349 starts of that atom, on the face and under it, and found 24 minima that leave the other atoms on their sites. DFT relaxed the lowest few of each zone. A zone's state is the lowest that ended there. Any structure in which whole planes of the film had slid was set aside, even if lower, since these values are for the unfaulted film. PET-MAD then tried 96 bands between near minima, and 48 pushes of the atom. A top is the highest saddle that DFT converged on the lowest route that was found between two states, and was followed down on both sides. A route may begin at any site on the face whose depth is less than −0.8 Å, since moves along the face are taken to be easier. A lower state or route may exist, and a hop this near the face needn't have the bulk's barrier. Last, as a test, each buried state with a film atom over 0.6 Å off its clean site was shaken at random, by about 0.08 Å an atom, and relaxed again. One such shake can miss an unstable state.", "known_errors": ["Our check against measurements, mostly quoted ones, had only lone atoms in pure metals, with no halogen and only two on a lattice site. It added the interstitials' zero-point energies. For the deepest H's energy against the enthalpy of solution in the bulk, in 14 cases (H), rev-vdW-DF2 was off by a mean 0.11 eV (24% of their mean size), and by 21% in the changes between them, which met our mark. The first figure is 42% in RPBE, 52% in BEEF-vdW and 23% in r²SCAN+rVV10. For the face's state against the deepest, beside the enthalpy of segregation, in 15 cases (C, S, Si and H), rev-vdW-DF2 was off by a mean 0.29 eV (23% of their mean size), and by 56% in the changes between them, which missed our mark. The first figure is 25% in RPBE, 25% in BEEF-vdW and 30% in r²SCAN+rVV10. Those on a lattice site were off by 0.70 eV (50%) and 0.75 eV (79%), against measurements that we had marked beforehand as weak.", "For the barriers against measured ones, most of which are of diffusion in the bulk and were set beside the inner hop's, in 15 cases (C, H, N and O), rev-vdW-DF2 was off by a mean 0.24 eV (18% of their mean size), and by 34% in the changes between them, which missed our mark. The first figure is 17% in RPBE, 19% in BEEF-vdW and 19% in r²SCAN+rVV10.", "In random samples, the differences between a case's states and tops moved by a mean 0.01 eV (1% of their mean size) and at most 0.10 eV, in 174 cases, with two more k-points each way in rev-vdW-DF2. Lone atoms' formation energies then moved by a mean 0.01 eV (1% of their mean size) and at most 0.14 eV, in 171 cases. The Bader charges' grid wasn't tested.", "Our DFT code, a second code with its own datasets, differed on the energies between states and tops by a mean 0.02 eV (1% of their mean size) and at most 0.14 eV, in 122 cases, and in r²SCAN+rVV10 by a mean 0.02 eV (1% of their mean size) and at most 0.15 eV, in 122 cases. It didn't repeat the formation energies.", "On lattice sites, a larger slab moved those differences in rev-vdW-DF2 by a mean 0.11 eV (13% of their mean size) and at most 0.53 eV, in 18 cases, and the formation energies by a mean 0.09 eV (5% of their mean size) and at most 0.59 eV, in 20 cases.", "Between the atoms, a larger slab moved those differences in rev-vdW-DF2 by a mean 0.08 eV (4% of their mean size) and at most 0.37 eV, in 9 cases, and the formation energies by a mean 0.05 eV (4% of their mean size) and at most 0.20 eV, in 9 cases.", "With three times the starts, on the same potential, 1 of 119 states and 1 of 15 tops were new or over 0.05 eV lower."], "states": {"on the face": {"mean_formation_energy_eV": {"from": "NH3 less 3/2 H2, in the gas", "rev-vdW-DF2": 2.66, "RPBE": 3.0, "BEEF-vdW": 2.85, "r²SCAN+rVV10": 2.8, "range": "0.34 eV, 12% of their mean size", "signs": "agree"}, "in_rev-vdW-DF2": {"depth_Å": -1.28, "height_over_the_clean_face's_outermost_atoms_Å": 1.11, "nearest_neighbours_Å": {"Cu": [1.8, 1.85, 1.85]}, "nearest_other_guest_Å": 2.88, "bader_charge_e": -0.72, "largest_move_of_a_film_atom_Å": 1.43, "strain_energy_of_the_film_without_its_guests_on_the_structures_mesh_eV": 2.71, "wavenumbers_cm-1": "435 461 528", "it_and_its_neighbours_Å": "N 0.00 0.00 1.11; Cu -1.12 0.65 -0.14; Cu 1.51 0.64 0.26; Cu 0.20 -1.63 0.25; N 1.54 -2.44 1.22; N 2.88 -0.11 1.22; N -2.78 -2.81 1.29; N -3.48 2.01 1.23"}}, "shallow": {"energy_over_that_on_the_face_eV": {"rev-vdW-DF2": -0.87, "RPBE": -0.81, "BEEF-vdW": -0.89, "r²SCAN+rVV10": -0.9, "range": "0.09 eV, 10% of their mean size", "signs": "agree"}, "in_rev-vdW-DF2": {"depth_Å": 0.83, "height_over_the_clean_face's_outermost_atoms_Å": -0.9, "nearest_neighbours_Å": {"Cu": [1.87, 1.92, 1.93, 1.94, 1.97, 1.98]}, "nearest_other_guest_Å": 3.48, "bader_charge_e": -1.14, "largest_move_of_a_film_atom_Å": 1.54, "strain_energy_of_the_film_without_its_guests_on_the_structures_mesh_eV": 3.5, "wavenumbers_cm-1": "456 521 560", "it_and_its_neighbours_Å": "N 0.00 0.00 -0.90; Cu 0.07 -1.49 0.21; Cu 1.48 0.88 -0.06; Cu -1.29 -0.72 -2.13; Cu -1.14 0.79 0.46; Cu 1.38 -0.73 -2.12; Cu 0.05 1.60 -2.07; N 3.75 -2.01 1.22; N -2.66 0.14 1.34; N -0.57 -2.67 1.54; N -1.19 2.35 1.43"}}, "deep": {"energy_over_that_on_the_face_eV": {"rev-vdW-DF2": -0.91, "RPBE": -0.83, "BEEF-vdW": -0.9, "r²SCAN+rVV10": -0.97, "range": "0.14 eV, 16% of their mean size", "signs": "agree"}, "in_rev-vdW-DF2": {"depth_Å": 3.33, "height_over_the_clean_face's_outermost_atoms_Å": -2.95, "nearest_neighbours_Å": {"Cu": [1.91, 1.91, 1.91, 1.95, 1.97, 1.97]}, "nearest_other_guest_Å": 4.41, "bader_charge_e": -1.13, "largest_move_of_a_film_atom_Å": 1.44, "strain_energy_of_the_film_without_its_guests_on_the_structures_mesh_eV": 3.18, "wavenumbers_cm-1": "498 503 520", "it_and_its_neighbours_Å": "N 0.00 0.00 -2.95; Cu 1.31 0.82 -1.84; Cu -0.05 -1.55 -1.84; Cu -1.42 0.82 -1.96; Cu 1.31 -0.76 -4.18; Cu -1.35 -0.75 -4.17; Cu -0.02 1.55 -4.17; N -1.36 -0.65 1.19; N -0.12 1.50 1.19; N 2.04 -1.18 1.41; N -2.49 -2.98 1.40"}}}, "barriers": {"from the face to the shallow state": "Unknown, which doesn't show that it's high. The search hadn't ended after 170 DFT calculations.", "from the shallow state to the deep state": "Unknown, which doesn't show that it's high. The search hadn't ended after 170 DFT calculations."}, "doubts": ["Some of these results are doubtful; see the notes after them."], "notes_on_the_results": {"doubts": ["The layer has rebuilt the face, with one of the film's atoms 1.4 Å off its clean site. The film's sites are counted from that form, and other such forms may be lower.", "The state on the face isn't the lowest that was found. A structure with two guests bonded lies 7.90 eV lower, in rev-vdW-DF2 on the structures' mesh, and such structures weren't sought for themselves.", "The shallow state isn't the lowest that was found. A structure with one of the film's atoms moved by over 1.5 Å lies 4.71 eV lower, in rev-vdW-DF2 on the structures' mesh, and such structures weren't sought for themselves.", "The deep state isn't the lowest that was found. A structure with two guests bonded lies 4.01 eV lower, in rev-vdW-DF2 on the structures' mesh, and such structures weren't sought for themselves."]}, "run_times": ["rev-vdW-DF2 single points on a crystal at several volumes in VASP (1 atoms): 406 s on 16 vCPUs (AMD EPYC).", "RPBE single points on a crystal at several volumes in VASP (1 atoms): 24 s on 16 vCPUs (AMD EPYC).", "BEEF-vdW single points on a crystal at several volumes in VASP (1 atoms): 333 s on 16 vCPUs (AMD EPYC).", "r²SCAN+rVV10 single points on a crystal at several volumes in VASP (1 atoms): 81 s on 16 vCPUs (AMD EPYC).", "a search with the learned potential PET-MAD, 9 runs (54 to 59 atoms): 4 to 9,770 s each on 16 vCPUs (AMD EPYC, Intel Xeon).", "rev-vdW-DF2 relaxation of a slab in VASP, with the learned potential PET-MAD choosing the steps, 25 runs (54 to 59 atoms): 292 to 5,290 s each on 16 vCPUs (AMD EPYC, Intel Xeon).", "rev-vdW-DF2 single point on a slab in VASP, with Bader's charges by critic2, 9 runs (54 to 59 atoms): 702 to 2,384 s each on 16 vCPUs (AMD EPYC, Intel Xeon).", "RPBE, BEEF-vdW and r²SCAN+rVV10 single points on a slab in VASP, 4 runs (54 to 59 atoms): 4,861 to 10,170 s each on 16 vCPUs (AMD EPYC, Intel Xeon).", "rev-vdW-DF2 test for spin in VASP (54 atoms): 940 s on 16 vCPUs (AMD EPYC).", "rev-vdW-DF2 test for spin, force constants of a guest, and single point without it in VASP, 4 runs (59 atoms): 1,932 to 2,965 s each on 16 vCPUs (AMD EPYC).", "rev-vdW-DF2 band between two minima in VASP, with the learned potential PET-MAD choosing the steps, 2 runs (59 atoms): 18,277 to 23,713 s each on 32 vCPUs (AMD EPYC).", "rev-vdW-DF2 relaxation of a molecule, and its single points in four functionals, in VASP, 2 runs (2 to 4 atoms): 132 to 197 s each on 16 vCPUs (AMD EPYC, Intel Xeon)."]}